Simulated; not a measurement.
{"formula": "Sr3AuIn3Ge2", "space_group": "P-62m", "property": "Bader charges", "method": {"name": "r²SCAN, with Bader's analysis of the density", "program": "our DFT code", "known_error": "In our tests on over 100 crystals, our DFT code's and VASP's mean charges of an element differed by 0.01 e in the median, and by about 0.3 e at most, in perchlorates, where our DFT code's match a calculation with all the electrons."}, "notes": ["A Bader charge is not an oxidation state: in a salt it's usually smaller, and in an alloy it also counts how the atoms share the space.", "Our own script averages the atoms' charges, and gives any maximum of the density on a bond between two like atoms of a non-metal or metalloid to those atoms.", "Electrons between the atoms, as in an electride, count as an atom's unless the density has a maximum there.", "The values leave out spin–orbit coupling."], "values": {"mean_charges_e": {"Sr": 1.34, "Au": -1.31, "In": 0.0, "Ge": -1.37}, "mean_basin_volumes_Å3": {"Sr": 19.6, "Au": 30.0, "In": 26.6, "Ge": 33.1}}, "structure": {"cell": {"a": 7.626, "c": 4.665}, "sites": [["Sr", "3f", 0.4175, 0, 0], ["Au", "1a", 0, 0, 0], ["In", "3g", 0.7559, 0, 0.5], ["Ge", "2d", "1/3", "2/3", 0.5]], "relaxed_in": "r²SCAN", "starting_structure": "a calculated one from the Alexandria database"}, "ground_state": {"method": "r²SCAN", "program": "our DFT code", "energy_above_hull_meV_per_atom": 18, "magnetic_order": "none"}, "run_times": {"this_property": ["Our DFT code, r²SCAN single point with Bader charges (9 atoms, 539 k-points): 35 s on 4 vCPUs (AMD EPYC)."]}}